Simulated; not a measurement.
{"formula": "Cs3O(NO2)", "space_group": "I4cm", "property": "relaxed structure and formation energy", "method": {"name": "r²SCAN", "program": "dft", "known_error": "On oxides and halides in our tests, it missed measured formation enthalpies by 0.07 eV per atom and volumes by 1% on average. Its competing phases and elements may have used any of our builds. Put on one zero, their energies agreed within 0.13 meV per atom in nine of ten, but about one magnetic run in fifty ended in another state."}, "notes": ["A learned potential took the relaxation's first steps, and DFT finished it. No distortion of lower symmetry was looked for, except any that an order of spins or orbitals brings, so the crystal may be unstable against one.", "The hull is built from a list of measured and predicted phases of these elements, in the same method. Most of those were relaxed by a learned potential and then loosely by DFT, which in a few left the potential's cell as it was.", "A label such as Cs1 counts that element's sites, in the structure's order.", "The formation energy is relative to bcc Cs, N₂ molecules and O₂ molecules.", "Our list of phases has no other structure of this formula, so none was compared."], "caution": "Some of these results are doubtful; see the notes after them.", "structure": {"cell": {"a": 7.855, "c": 11.881}, "sites": [["Cs", "4a", 0, 0, 0], ["Cs", "8c", 0.1822, 0.6822, 0.2405], ["N", "4b", 0.5, 0, 0.4717], ["O", "4a", 0, 0, 0.2691], ["O", "8c", 0.096, 0.596, 0.5283]], "relaxed_in": "r²SCAN", "before_relaxation": {"source": "a calculated one from the Open Quantum Materials Database", "space_group": "I4cm", "cell": {"a": 7.83, "c": 11.153}, "sites": [["Cs", "4a", 0, 0, 0], ["Cs", "8c", 0.1785, 0.6785, 0.2418], ["N", "4b", 0.5, 0, 0.4692], ["O", "4a", 0, 0, 0.2544], ["O", "8c", 0.0984, 0.5984, 0.5313]]}}, "values": {"formation_energy_eV_per_atom": -1.038, "energy_above_hull_meV_per_atom": 11, "cohesive_energy_eV_per_atom": 3.23, "band_gap_eV": 0.12, "gap_is_direct": false, "least_direct_gap_eV": 0.16, "density_g_per_cm3": 4.17, "volume_Å3_per_atom": 26.18, "magnetic_order": "none", "dimensions_of_bonding": 3, "is_polar": true, "nearest_neighbours_Å": {"N–O": 1.26, "Cs–O": 2.74}, "neighbours": {"Cs1": "6 O (1 at 2.74, 1 at 3.20 and 4 at 3.28 Å) [CsO₆ octahedron, uneven bonds, angles 84 to 96°]", "Cs2": "6 O (2 at 2.90 and 4 at 3.40 to 3.55 Å, the nearest two 147° apart) and 1 N at 3.41 Å [1 more N at 3.78 Å]", "N": "2 O at 1.26 Å (116° apart) and 2 Cs at 3.41 Å", "O1": "6 Cs (1 at 2.74, 4 at 2.90 and 1 at 3.20 Å)", "O2": "1 N at 1.26 Å and 6 Cs at 3.28 to 3.55 Å"}, "lowest_mixture_of_other_formulas": [{"formula": "Cs3NO4", "space_group": "Pbca", "share_of_atoms": 0.571, "formation_energy_eV_per_atom": -1.101, "structure_is_from": "the Materials Project"}, {"formula": "Cs2O", "space_group": "R-3m", "share_of_atoms": 0.214, "formation_energy_eV_per_atom": -1.115, "structure_is_from": "the Materials Project"}, {"formula": "CsNO", "space_group": "P2_1/c", "share_of_atoms": 0.214, "formation_energy_eV_per_atom": -0.845, "structure_is_by_analogy": true}], "energy_above_that_mixture_meV_per_atom": 11}, "notes_on_the_results": {"notes": ["With a gap as narrow as this crystal's, r²SCAN can put the wrong valley lowest, as it does in Ge.", "The strongest bonds, judged by their lengths, form a three-dimensional network, which would be layers without the Cs–O bonds of 3.20 Å or more.", "No moments survive from a start with parallel spins. The first, coarse run had moments, which died in the relaxation.", "The band gap is indirect, from a point near k = (0.23, 0, 0) to the zone-boundary point k = (0.5, 0.5, 0). The least direct gap lies at a point near k = (0.26, 0, 0). Here k is in the reciprocal axes of the conventional cell.", "In r²SCAN, a gap as narrow as this crystal's is often half the real one, or less."]}, "run_times": {"relaxation_and_ground_state": ["The learned potential PET-MAD, first guess at the structure, which DFT may not use (14 atoms): 13 s on 4 vCPUs (Intel Xeon).", "r²SCAN single point, 4 runs (14 atoms): from 6 s (75 k-points, light settings) to 21 s (3×3×3 k-mesh, spin-polarised) on 4 vCPUs, summing to 60 s.", "r²SCAN relaxation, 2 runs (14 atoms, 5×5×5 k-mesh, spin-polarised, 9 steps): 33 to 57 s each on 16 vCPUs.", "r²SCAN single point with band energies (14 atoms, 75 k-points, bands at 61 k-points): 50 s on 16 vCPUs (Intel Xeon).", "r²SCAN single point with band energies (14 atoms, 75 k-points, bands at 19 k-points): 24 s on 4 vCPUs (Intel Xeon).", "Together these used 44 vCPU-minutes."]}}